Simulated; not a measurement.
{"formula": "Rb2NpBr2Cl4", "space_group": "I4/mmm", "property": "Mössbauer parameters", "of": {"nucleus": "237Np"}, "method": {"name": "r²SCAN", "program": "dft", "known_error": "In our tests its isomer shifts missed 6 measured ones by 6 mm/s on average, of a range of 92."}, "notes": ["The parameters are for atoms at rest. They are calculated with harder PAW data than usual. Velocities are for the γ ray of 59.54 keV. They are calculated without the U, on the structure and in the magnetic order that r²SCAN+U gave. The coupling is eQVzz, for the ground level's tabulated quadrupole moment Q of +3886 mb (Stone, IAEA, INDC(NDS)-0833, 2021).", "The isomer shift is against NpAl₂, from the density at the nucleus by a straight line that is fitted to the measured shifts of 6 sites. So few sites, of which only one is in a metal, make the known error itself unsure. The one of Np(VI) was missed by 16 mm/s when it was left out of the fit. We haven't compared this nucleus's calculated couplings with measured ones.", "Spin–orbit coupling is left out, which can move the gradients at and beside Np. In our tests it moved some heavy elements' by next to nothing, and Bi's in Bi₂Se₃ by over half.", "The gradients are those of the magnetic state, whose order, uneven filling of the orbitals or slight distortion can give a site a gradient or an asymmetry that the structure's symmetry forbids.", "The remaining notes are on the crystal's structure and ground state.", "The ground state's moments on neptunium are the spins alone, without the orbital moments that spin–orbit coupling brings. The real moments on neptunium, and their order, may be quite different, or they may vanish.", "With spin–orbit coupling a gap in r²SCAN+U is usually too narrow, so it needn't be nearer the real one than the gap without.", "r²SCAN+U can choose the wrong magnetic order, or give one to a crystal that really has none."], "caution": "The crystal's structure or ground state is in some doubt; see the notes after the results.", "values": {"sites": {"Np": {"isomer_shift_mm_per_s": -5, "quadrupole_coupling_mm_per_s": null}}}, "structure": {"cell": {"a": 7.473, "c": 10.831}, "sites": [["Rb", "4d", 0, 0.5, 0.25], ["Np", "2a", 0, 0, 0], ["Br", "4e", 0, 0, 0.2562], ["Cl", "8h", 0.2458, 0.2458, 0]], "relaxed_in": "r²SCAN+U (U = 1 eV on Np)", "starting_structure": "a calculated one from the Alexandria database"}, "ground_state": {"method": "r²SCAN+U", "program": "dft", "energy_above_hull_meV_per_atom": 7, "magnetic_order": "antiferromagnetic", "kind_of_order_is_decided_in_this_method": false}, "notes_on_the_results": {"notes": ["At Np the calculation gives a quadrupole coupling eQVzz of +26.62 mm/s, from Vzz = +13.6 along c (towards a neighbouring Br) and η = 0, with Vzz in 10²¹ V/m².", "No quadrupole coupling is given as a value, since the f shell may be partly filled, and this calculation can't be relied on for which of its orbitals are filled.", "No hyperfine field is given, since at Np it usually comes mostly from the 5f electrons' orbital moment, which needs spin–orbit coupling.", "The remaining notes are on the crystal's structure and ground state.", "The magnetic order is undecided, since the lowest states are too close to rank with confidence. The spins lie 7.5 Å or more apart and hardly couple, so they would be paramagnetic at all but the lowest temperatures.", "The gap depends on the order: in r²SCAN+U and on the same k-points, another state, with a net moment of 3.0 μB per formula unit, has a gap that is 0.17 eV narrower.", "The electrons with a U may settle in several states, and this is the lowest that a search found in this cell."]}, "run_times": {"this_property": ["r²SCAN single point (18 atoms, 3×3×3 k-mesh, spin-polarised): 33 s on 4 vCPUs (AMD EPYC).", "r²SCAN single point (18 atoms, 64 k-points, spin-polarised): 18 s on 16 vCPUs (AMD EPYC).", "r²SCAN single point with electric field gradients (18 atoms, 64 k-points, spin-polarised, 800 eV cutoff): 2.0 min on 16 vCPUs (Intel Xeon).", "Together these used 38 vCPU-minutes."]}}